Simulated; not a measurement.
{"formula": "TlInP2S6", "space_group": "P-1", "property": "effective masses", "method": {"name": "r²SCAN+rVV10 without spin–orbit coupling or phonons, as the bare bands' conductivity masses, averaged over each edge's carriers at 300 K", "program": "The DFT code and BoltzTraP2 26.3.1", "known_error": "In our tests against HSE06 with spin–orbit coupling, r²SCAN's mean masses were 8% off for the electrons of 12 semiconductors and 13% off for the holes of nine, which were mostly too light."}, "notes": ["A carrier's mass is the harmonic mean over directions.", "The distance to the next band is the least at one k-point, among the states within 0.1 eV of the edge.", "Spin–orbit coupling on its heavy atoms can change the masses markedly.", "Coordinates of k are in the reciprocal axes of the conventional cell.", "The remaining notes are on the crystal's structure and ground state.", "The gap in r²SCAN+rVV10 is typically 20 to 30% too narrow, by our tests."], "structure": {"cell": {"a": 6.166, "b": 7.329, "c": 11.646, "alpha": 101.45, "beta": 93.53, "gamma": 112.22}, "sites": [["Tl", "2i", 0.1981, 0.323, 0.0387], ["In", "2i", 0.2945, 0.0752, 0.5924], ["P", "2i", 0.0712, 0.6527, 0.2981], ["P", "2i", 0.202, 0.9483, 0.2457], ["S", "2i", 0.0441, 0.2791, 0.5398], ["S", "2i", 0.0834, 0.9779, 0.7698], ["S", "2i", 0.1861, 0.5497, 0.8255], ["S", "2i", 0.3245, 0.9136, 0.0939], ["S", "2i", 0.3564, 0.5805, 0.3188], ["S", "2i", 0.4622, 0.1468, 0.3866]], "relaxed_in": "r²SCAN+rVV10", "starting_structure": "a calculated one from the Open Quantum Materials Database"}, "values": {"electron_mass_mₑ": 0.83, "electron_masses_by_direction_mₑ": {"at 30° from [101]": 0.67, "at 6° from [10−1]": 0.71, "at 8° from the normal to the ac plane": 1.4}, "electron_density_of_states_mass_mₑ": 1.4, "effective_density_of_conduction_states_at_300_K_per_cm3": 4.4e+19, "conduction_bottom_at": "near k = (−0.5, 0.39, 0.33)", "distance_to_the_next_conduction_band_eV": 0.13, "hole_mass_mₑ": 1.2, "hole_masses_by_direction_mₑ": {"at 21° from the normal to the ac plane": 0.68, "at 3° from [1−11]": 1.3, "at 30° from a": 4.8}, "hole_density_of_states_mass_mₑ": 1.4, "effective_density_of_valence_states_at_300_K_per_cm3": 4.4e+19, "valence_top_at": "zone-boundary point k = (0, 0.5, 0)", "distance_to_the_next_valence_band_eV": 0.1}, "ground_state": {"method": "r²SCAN+rVV10", "program": "dft", "energy_above_hull_meV_per_atom": 0, "magnetic_order": "none"}, "run_times": {"this_property": ["r²SCAN+rVV10 single point with band energies, 6 runs (20 atoms, 24 k-points): from 11 s (bands at 1 k-point) to 62 s (bands at 320 k-points) on 16 vCPUs (Intel Xeon), summing to 3.8 min.", "BoltzTraP2, band interpolation and Boltzmann transport (20 atoms, 6 bands, 586 irreducible k-points): 8 s on 4 vCPUs (AMD EPYC).", "Together these used 62 vCPU-minutes."]}}